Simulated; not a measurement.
{"series": "Rh through sheets with two chalcogen vacancies, one in each face and as close as they can be", "what_changes": "the sheet", "about": "These values are gathered from the members' own records, and the series may have further members that aren't given here. A pair of members is compared in the methods that have both. The methods disagree on it if two put it in opposite orders, each by more than any stated margin, and it's otherwise too close to tell if one is within that margin. Signs are counted likewise. A percentage is null where the mean size is within the margin. Agreement between methods doesn't show that they're right.", "quantities": [{"quantity": "the barrier for one neutral atom to pass through, from where it lands on the upper face (0 where it falls into the opening; a low one can hide a deep trap, as it leaves out the energy to get away), in eV", "methods_and_checks": ["Plane-wave PAW DFT in our DFT code, on a neutral, free-standing sheet. r²SCAN+rVV10 (in TaS₂ and NbS₂, rev-vdW-DF2) relaxed the minima and paths, which the learned potential PET-MAD-S 1.6 proposed, and the other functionals are single points at its structures. The barriers are unchecked, as we found no measured one for a metal's passage through a known opening. Against related measurements, mostly on supported sheets or bulk crystals, r²SCAN+rVV10 missed two of our marks. Taking a top under the free atom's energy plus 0.3 eV as passable, it gave 4 of 5 reported outcomes (3 of them inferred with DFT's help), but not the only one that was blocked, Au at bilayer silica. For K on graphene it gave a binding 46% (0.46 eV) stronger, and a height just over 7% lower, than those on graphite, against marks of 25% and 7%. It met our marks on 6 bond lengths in graphene's holes (1.2% off on average; 4 are EXAFS fits of N-doped carbon powders) and on adatoms' sites and magnetism (5 of 6 right, but not Co's site). The search can miss a lower path or minimum. A second one, with other random starts and twice the effort, moved 5 of 58 random cases' barriers by over 0.1 eV: one down by 0.4 eV (53%), and four up by 8 to 14%. Another learned potential led DFT to a barrier over 0.1 eV lower in 2 of 27 (by 4 to 5%), and to such a deeper minimum in 1 of 28 (by 7% of its binding). Cells about twice as large moved 10 barriers by 0.05 eV on average (1.5% of their mean, but 45% of the smallest), and their binding energies by up to 7%, though the cases that depend most on the k-mesh weren't among them. In 4 cases VASP, on the same structures, differed by up to 0.02 eV in the barrier (at most 8%) and up to 0.13 eV in the binding energy (29% of that one)."], "members": [{"member": "monolayer 1H-MoSe₂", "note": "In r²SCAN+rVV10 the opening holds the atom 1.9 eV more tightly than the perfect sheet does, so getting away costs more than passing. The program couldn't confirm that the top is a first-order saddle.", "r²SCAN+rVV10": 1.43, "HSE06+rVV10": 1.5, "rev-vdW-DF2": 1.36, "RPBE": 1.68}, {"member": "monolayer 1H-MoS₂", "HSE06+rVV10": 2.85, "rev-vdW-DF2": 2.68, "RPBE": 3.09}, {"member": "monolayer 1H-MoTe₂", "note": "A trap lies on the path, out of which the atom has to climb about 0.6 eV in r²SCAN+rVV10, more than the barrier from above. In r²SCAN+rVV10 the opening holds the atom 1.9 eV more tightly than the perfect sheet does, so getting away costs more than passing.", "r²SCAN+rVV10": 0.18, "HSE06+rVV10": 0.3, "rev-vdW-DF2": 0.19, "RPBE": 0.25}, {"member": "monolayer 1H-NbS₂", "rev-vdW-DF2": 1.56, "r²SCAN+rVV10": 1.69, "RPBE": 1.76}, {"member": "monolayer 1H-TaS₂", "note": "In rev-vdW-DF2 the opening holds the atom 2.3 eV more tightly than the perfect sheet does, so getting away costs more than passing.", "rev-vdW-DF2": 1.56, "r²SCAN+rVV10": 1.68, "RPBE": 1.78}, {"member": "monolayer 1H-WS₂", "r²SCAN+rVV10": 3.24, "HSE06+rVV10": 3.43, "rev-vdW-DF2": 3.21, "RPBE": 3.67}, {"member": "monolayer 1T-HfSe₂", "note": "In r²SCAN+rVV10 the cell's moment is 1 μB at the upper landing and 3 at the top, so the barrier assumes that the spin changes freely on the way. In r²SCAN+rVV10 the opening holds the atom 2.8 eV more tightly than the perfect sheet does, so getting away costs more than passing. ", "r²SCAN+rVV10": 1.32, "HSE06+rVV10": 1.31, "rev-vdW-DF2": 1.23, "RPBE": 1.33}, {"member": "monolayer 1T-HfS₂", "note": "In r²SCAN+rVV10 the opening holds the atom 2.5 eV more tightly than the perfect sheet does, so getting away costs more than passing.", "r²SCAN+rVV10": 1.79, "HSE06+rVV10": 1.79, "rev-vdW-DF2": 1.49, "RPBE": 1.62}, {"member": "monolayer 1T-PtSe₂", "note": "In r²SCAN+rVV10 the opening holds the atom 2.1 eV more tightly than the perfect sheet does, so getting away costs more than passing.", "r²SCAN+rVV10": 1.37, "rev-vdW-DF2": 1.3, "RPBE": 1.46}, {"member": "monolayer 1T-PtS₂", "r²SCAN+rVV10": 1.9, "HSE06+rVV10": 2.09, "rev-vdW-DF2": 1.7, "RPBE": 1.79}, {"member": "monolayer 1T-SnS₂", "r²SCAN+rVV10": 2.23, "HSE06+rVV10": 2.29, "rev-vdW-DF2": 2.01, "RPBE": 1.93}, {"member": "monolayer 1T-ZrS₂", "note": "In r²SCAN+rVV10 the cell's moment is 1 μB at the upper landing and 3 at the top, so the barrier assumes that the spin changes freely on the way. In r²SCAN+rVV10 the opening holds the atom 1.6 eV more tightly than the perfect sheet does, so getting away costs more than passing. ", "r²SCAN+rVV10": 1.23, "HSE06+rVV10": 1.23, "rev-vdW-DF2": 1.04, "RPBE": 1.03}]}, {"quantity": "the atom's binding energy in the deepest minimum that was found at the opening with the sheet's atoms in their places, from the free atom (positive where it binds), in eV", "methods_and_checks": ["Plane-wave PAW DFT in our DFT code, on a neutral, free-standing sheet. r²SCAN+rVV10 (in TaS₂ and NbS₂, rev-vdW-DF2) relaxed the minima and paths, which the learned potential PET-MAD-S 1.6 proposed, and the other functionals are single points at its structures. The barriers are unchecked, as we found no measured one for a metal's passage through a known opening. Against related measurements, mostly on supported sheets or bulk crystals, r²SCAN+rVV10 missed two of our marks. Taking a top under the free atom's energy plus 0.3 eV as passable, it gave 4 of 5 reported outcomes (3 of them inferred with DFT's help), but not the only one that was blocked, Au at bilayer silica. For K on graphene it gave a binding 46% (0.46 eV) stronger, and a height just over 7% lower, than those on graphite, against marks of 25% and 7%. It met our marks on 6 bond lengths in graphene's holes (1.2% off on average; 4 are EXAFS fits of N-doped carbon powders) and on adatoms' sites and magnetism (5 of 6 right, but not Co's site). The search can miss a lower path or minimum. A second one, with other random starts and twice the effort, moved 5 of 58 random cases' barriers by over 0.1 eV: one down by 0.4 eV (53%), and four up by 8 to 14%. Another learned potential led DFT to a barrier over 0.1 eV lower in 2 of 27 (by 4 to 5%), and to such a deeper minimum in 1 of 28 (by 7% of its binding). Cells about twice as large moved 10 barriers by 0.05 eV on average (1.5% of their mean, but 45% of the smallest), and their binding energies by up to 7%, though the cases that depend most on the k-mesh weren't among them. In 4 cases VASP, on the same structures, differed by up to 0.02 eV in the barrier (at most 8%) and up to 0.13 eV in the binding energy (29% of that one)."], "members": [{"member": "monolayer 1H-MoSe₂", "note": "The program couldn't confirm that the top is a first-order saddle.", "r²SCAN+rVV10": 4.6, "HSE06+rVV10": 4.38, "rev-vdW-DF2": 4.9, "RPBE": 3.84}, {"member": "monolayer 1H-MoS₂", "r²SCAN+rVV10": 4.6, "HSE06+rVV10": 4.41, "rev-vdW-DF2": 4.88, "RPBE": 3.82}, {"member": "monolayer 1H-MoTe₂", "r²SCAN+rVV10": 4.94, "HSE06+rVV10": 4.65, "rev-vdW-DF2": 5.29, "RPBE": 4.1}, {"member": "monolayer 1H-NbS₂", "rev-vdW-DF2": 6.64, "r²SCAN+rVV10": 6.29, "RPBE": 5.45}, {"member": "monolayer 1H-TaS₂", "rev-vdW-DF2": 6.95, "r²SCAN+rVV10": 6.7, "RPBE": 5.72}, {"member": "monolayer 1H-WS₂", "r²SCAN+rVV10": 4.58, "HSE06+rVV10": 4.41, "rev-vdW-DF2": 4.83, "RPBE": 3.77}, {"member": "monolayer 1T-HfSe₂", "r²SCAN+rVV10": 6.91, "HSE06+rVV10": 6.47, "rev-vdW-DF2": 7.03, "RPBE": 5.97}, {"member": "monolayer 1T-HfS₂", "r²SCAN+rVV10": 6.74, "HSE06+rVV10": 6.35, "rev-vdW-DF2": 6.88, "RPBE": 5.82}, {"member": "monolayer 1T-PtSe₂", "note": "In r²SCAN+rVV10 a minimum with an atom of the sheet out of its place lies 0.55 eV deeper.", "r²SCAN+rVV10": 5.08, "HSE06+rVV10": 4.73, "rev-vdW-DF2": 5.07, "RPBE": 3.98}, {"member": "monolayer 1T-PtS₂", "r²SCAN+rVV10": 4.87, "HSE06+rVV10": 4.62, "rev-vdW-DF2": 4.85, "RPBE": 3.77}, {"member": "monolayer 1T-SnS₂", "r²SCAN+rVV10": 6.11, "HSE06+rVV10": 5.79, "rev-vdW-DF2": 6.12, "RPBE": 5.04}, {"member": "monolayer 1T-ZrS₂", "r²SCAN+rVV10": 6.17, "HSE06+rVV10": 5.83, "rev-vdW-DF2": 6.32, "RPBE": 5.22}]}]}